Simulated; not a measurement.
{"formula": "Cr3Al", "space_group": "Immm", "property": "relaxed structure and formation energy", "method": {"name": "r²SCAN", "program": "dft", "known_error": "On alloys and other crystals with few anions or none in our tests, it missed measured formation enthalpies by 0.05 eV per atom and volumes by 1.5% on average. Its competing phases and elements may have used any of our builds. Put on one zero, their energies agreed within 0.13 meV per atom in nine of ten, but about one magnetic run in fifty ended in another state."}, "notes": ["A learned potential took the relaxation's first steps, and DFT finished it. No distortion of lower symmetry was looked for, except any that an order of spins or orbitals brings, so the crystal may be unstable against one.", "The hull is built from a list of measured and predicted phases of these elements, in the same method. Most of those were relaxed by a learned potential and then loosely by DFT, which in a few left the potential's cell as it was.", "In our tests the cohesive energies of 22 transition metals missed by 0.4 eV per atom on average, and a compound carries its elements' errors in proportion.", "A label such as Cr1 counts that element's sites, in the structure's order.", "The formation energy is relative to antiferromagnetic bcc Cr and fcc Al.", "r²SCAN puts the magnetic metals Cr, Fe and Co too low in energy beside many of their compounds, so one that has been made can seem unstable, most of all where that element is among its competing phases. In our tests, the formation energies of CoSb, Co₂P, Zr₂Co, HfCo₂, FeGe, FeSi and Cr₃Si lay about 0.1 to 0.2 eV per atom above measured ones, but those of Pt's alloys with Cr or Fe (CrPt₃, FePt, FePt₃ and Fe₃Pt) lay about as far below.", "Its gap is called direct or indirect in the zone of the magnetic cell, which is twice as large as the crystal's primitive cell and folds its bands.", "In an intermetallic compound, boride, carbide or silicide of a transition metal, the gap in r²SCAN can be too wide as well as too narrow.", "r²SCAN can choose the wrong magnetic order, or give one to a crystal that really has none."], "structure": {"cell": {"a": 3.011, "b": 4.213, "c": 8.394}, "sites": [["Cr", "2a", 0, 0, 0], ["Cr", "4j", 0.5, 0, 0.2414], ["Al", "2c", 0.5, 0.5, 0]], "relaxed_in": "r²SCAN", "before_relaxation": {"source": "a calculated one from the Alexandria database", "space_group": "Immm", "cell": {"a": 2.921, "b": 4.134, "c": 8.092}, "sites": [["Cr", "2a", 0, 0, 0], ["Cr", "4j", 0.5, 0, 0.2349], ["Al", "2c", 0.5, 0.5, 0]]}}, "values": {"formation_energy_eV_per_atom": -0.135, "energy_above_hull_meV_per_atom": 0, "cohesive_energy_eV_per_atom": 3.65, "band_gap_eV": 0.3, "gap_is_direct": false, "least_direct_gap_eV": 0.48, "density_g_per_cm3": 5.71, "volume_Å3_per_atom": 13.31, "magnetic_order": "antiferromagnetic", "kind_of_order_is_decided_in_this_method": true, "net_moment_μB_per_formula_unit": 0.0, "dimensions_of_bonding": 3, "is_polar": false, "nearest_neighbours_Å": {"Cr–Cr": 2.52, "Cr–Al": 2.59}, "neighbours": {"Cr1": "10 Cr (4 at 2.52, 2 at 3.01 and 4 at 3.02 Å) and 4 Al at 2.59 Å", "Cr2": "10 Cr (6 at 2.52 to 2.59 and 4 at 3.01 to 3.02 Å) and 4 Al (2 at 2.64 and 2 at 2.92 Å)", "Al": "12 Cr (4 at 2.59, 4 at 2.64 and 4 at 2.92 Å) and 2 Al at 3.01 Å"}, "lowest_mixture_of_other_formulas": [{"formula": "Cr4Al", "space_group": "I4/m", "share_of_atoms": 0.833, "formation_energy_eV_per_atom": -0.113, "structure_is_from": "Alexandria"}, {"formula": "CrAl", "space_group": "Pm-3m", "share_of_atoms": 0.167, "formation_energy_eV_per_atom": -0.232, "structure_is_by_analogy": true}], "energy_above_that_mixture_meV_per_atom": -2}, "notes_on_the_results": {"notes": ["Another structure of this formula, one built by analogy in space group Pm-3n, lies 144 meV per atom above the crystal."]}, "run_times": {"relaxation_and_ground_state": ["The learned potential PET-OMat, first guess at the structure, which DFT may not use (4 atoms): 12 s on 4 vCPUs (AMD EPYC).", "r²SCAN single point, 10 runs (spin-polarised): from 23 s (4 atoms, 192 k-points) to 3.7 min (8 atoms, 480 k-points, light settings) on 4 vCPUs (Intel Xeon), summing to 16 min.", "r²SCAN relaxation, 9 runs (spin-polarised): from 7 s (8 atoms, 180 k-points, 7 steps) to 45 s (8 atoms, 432 k-points, 14 steps) on 16 vCPUs (Intel Xeon), summing to 3.3 min.", "r²SCAN single point, 14 runs: from 9 s (4 atoms, 960 k-points, light settings) to 20 s (4 atoms, 960 k-points, spin-polarised, light settings) on 4 vCPUs (Intel Xeon), summing to 3.5 min.", "r²SCAN single point, 8 runs (8 atoms, spin-polarised, light settings): from 6 s to 18 s (both of those: 480 k-points) on 16 vCPUs (Intel Xeon), summing to 94 s.", "r²SCAN single point with band energies (8 atoms, 378 k-points, bands at 227 k-points, spin-polarised): 18 s on 16 vCPUs (Intel Xeon).", "r²SCAN single point with band energies, 3 runs (8 atoms, 378 k-points, spin-polarised): from 18 s (bands at 10 k-points) to 24 s (bands at 43 k-points) on 4 vCPUs (Intel Xeon), summing to 64 s.", "Together these used 2.8 vCPU-hours."]}}